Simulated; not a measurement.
{"formula": "HgInCl", "space_group": "I4/mmm", "property": "Bader charges", "method": {"name": "r²SCAN+rVV10, with Bader's analysis of the density", "program": "our DFT code", "known_error": "In our tests on over 100 crystals, our DFT code's and VASP's mean charges of an element differed by 0.01 e in the median, and by about 0.3 e at most, in perchlorates, where our DFT code's match a calculation with all the electrons."}, "notes": ["A Bader charge is not an oxidation state: in a salt it's usually smaller, and in an alloy it also counts how the atoms share the space.", "Our own script averages the atoms' charges, and gives any maximum of the density on a bond between two like atoms of a non-metal or metalloid to those atoms.", "Electrons between the atoms, as in an electride, count as an atom's unless the density has a maximum there.", "The values leave out spin–orbit coupling."], "structure": {"cell": {"a": 4.298, "c": 17.833}, "sites": [["Hg", "4c", 0, 0.5, 0], ["In", "4e", 0, 0, 0.1526], ["Cl", "4e", 0, 0, 0.3112]], "relaxed_in": "r²SCAN+rVV10", "starting_structure": "a calculated one from the Alexandria database"}, "values": {"mean_charges_e": {"Hg": -0.05, "In": 0.78, "Cl": -0.74}, "mean_basin_volumes_Å3": {"Hg": 28.6, "In": 24.9, "Cl": 28.8}}, "ground_state": {"method": "r²SCAN+rVV10", "program": "our DFT code", "energy_above_hull_meV_per_atom": 33, "magnetic_order": "none"}, "notes_on_the_results": {"notes": ["The remaining notes are on the crystal's structure and ground state.", "The crystal's relaxation began in space group C2/m with 6 atoms in the primitive cell, and ended within 0.03 Å of the higher symmetry of space group I4/mmm."]}, "run_times": {"this_property": ["Our DFT code, r²SCAN+rVV10 single point with Bader charges (6 atoms, 576 k-points): 16 s on 16 vCPUs (Intel Xeon)."]}}